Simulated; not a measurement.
{"material": "amorphous SiO₂/largely crystalline HfO₂ with an oxide layer of 75% La and 25% Li", "family": "dipole layers between amorphous silica and largely crystalline hafnia", "design": {"dopant": "La", "codopant": "Li", "share": 25}, "added_cations_1e14_per_cm2": {"La": 5.44, "Li": 1.81}, "method": "Learned potentials made this structure. NEP89 quenched the two films, and PET-MAD relaxed them, and then, with every mass set to 25 u, melted the middle of the stack at 5000 K, held it at 3200 K for 4.5 ps, cooled it to 1400 K in 9 ps and then to 100 K, and relaxed it. r²SCAN at 500 eV (PAW, Γ point, dipole correction) then relaxed it for up to 12 steps, towards 0.12 eV/Å. Atoms tagged 0 stayed where the potentials put them, and those tagged 2 moved as one body. The undoped stacks' and crystalline oxides' values were calculated beforehand in the DFT code, with the same PAW files. A threshold shift is the vacuum step of a blank, which is the same stack with a layer of HfO₂, less this stack's.", "check_against_measurements": "This method missed its check: for six elements, differences between mean shifts were 0.32 V off, where 0.25 was allowed and predicting no change gives 0.44. That supports a large change's direction, and not its size. The other quantities are unchecked. No measured shift was compared for Li.", "limits": "There is no silicon channel, gate metal or fixed charge, and the layer was put at the interface by hand. The potentials have no explicit long-range electrostatics. PET-MAD's energies favour large dipoles more than r²SCAN's do, so it probably exaggerates differences between layers. The slab's free faces can set its gap. The melt's height is fixed by an assumed volume for each oxide, which the added thickness mostly repeats.", "note": "This is one small glass. Its step scatters from glass to glass by 0.6 to 1.2 V, depending on the layer, so only the mean of many is a prediction. A state's shares are as the DFT code divides it among the atoms, and another division would give other shares.", "zero_of_the_shifts": "The blank only adds HfO₂ to HfO₂, which should shift nothing, yet its vacuum step lies 0.26 ± 0.05 V from that of the stack with no layer, for an unknown cause. So the zero of these shifts is unsure by about that much, and those from the blank were mostly more negative than the measured ones.", "threshold_shift_of_all_cells_V": {"mean": -0.738, "standard_error": 0.068, "cells": 127, "mean_from_the_stack_with_no_layer": -0.471}, "r2SCAN": {"vacuum_step_hafnia_less_silica_eV": -2.013, "slab_gap_eV": 3.674, "highest_filled_state_shares": {"O": 0.9, "Si": 0.0, "Hf": 0.01, "La": 0.09, "Li": 0.0}, "lowest_empty_state_shares": {"O": 0.39, "Si": 0.0, "Hf": 0.61, "La": 0.0, "Li": 0.0}, "threshold_shift_V": 0.91, "largest_force_left_eV_per_angstrom": 0.111, "dopants": {"La": {"effective_coordination_number": 5.26, "oxygen_bond_angstrom": 2.411, "share_of_its_oxygens_on_Si": 0.4, "share_of_its_oxygens_on_Hf": 0.6}, "Li": {"effective_coordination_number": 2.46, "oxygen_bond_angstrom": 1.92, "share_of_its_oxygens_on_Si": 0.4, "share_of_its_oxygens_on_Hf": 0.6}}, "Si_O_Si_bridges": 43, "oxygens_on_one_Si": 10, "O_O_bonds": 0}, "structure_from_the_learned_potentials": {"cell_angstrom": [10.5, 10.5, 29.0], "elements": "O Si O Si O O Si Si O Si O Si O O O O Si O O O O Si Si O O O Si O O O O O Si O O O O Si O O O O Si O O Si Si Si O O O Si O O Si O O O O O O Si Si O O O O O Si Si Si Si O O O O O Hf O Hf O Hf O O O O Hf O O O Hf O O O Hf Hf O O O O O Hf O O O Hf O O O O O Hf Hf Hf Hf Hf Hf O O Hf O O O O Hf Hf O Hf O O Hf O Hf O O O O Hf Hf Hf O O O O O La La La O O O O Li La O La O O La O Li O", "tags": "110001111000001110101000011001101010100010010100000011001001111111111100121211121111221212211211111221221222122112122122212212122222111122121211111111111111111111", "positions_angstrom": [[6.965, 10.386, 13.587], [7.024, 1.192, 12.648], [5.775, 4.204, 5.506], [0.482, 7.724, 6.15], [7.397, 4.171, 7.516], [2.808, 3.835, 9.975], [5.832, 0.911, 10.002], [10.033, 5.018, 11.241], [5.588, 4.774, 13.327], [7.151, 4.893, 6.069], [1.87, 5.605, 8.385], [2.647, 4.184, 8.395], [4.549, 8.046, 6.407], [10.038, 4.964, 7.381], [6.577, 2.3, 9.507], [5.827, 6.022, 11.001], [5.874, 7.102, 9.824], [0.224, 9.252, 5.605], [7.391, 7.752, 9.808], [6.677, 8.81, 7.52], [5.763, 1.097, 11.615], [1.114, 0.074, 6.058], [10.056, 5.0, 5.75], [2.691, 8.866, 8.31], [0.391, 0.531, 7.426], [1.085, 4.884, 11.801], [2.576, 4.324, 11.513], [0.072, 7.45, 7.725], [1.223, 1.496, 5.276], [9.57, 3.501, 10.853], [0.364, 8.84, 13.729], [8.544, 4.627, 5.245], [3.567, 9.367, 9.645], [0.797, 4.043, 5.269], [2.848, 3.002, 12.419], [3.434, 2.932, 5.561], [6.937, 10.266, 9.752], [5.918, 7.465, 7.038], [4.088, 4.281, 7.66], [10.306, 6.548, 5.267], [0.064, 4.4, 15.216], [8.363, 1.619, 7.611], [0.286, 5.98, 8.406], [8.463, 1.349, 11.934], [2.669, 10.062, 6.111], [5.022, 6.001, 12.433], [9.507, 0.617, 8.233], [7.537, 9.067, 8.866], [5.611, 6.534, 8.331], [2.092, 7.518, 6.098], [8.942, 9.605, 8.338], [4.738, 3.371, 6.463], [6.828, 2.48, 13.637], [9.883, 1.16, 9.729], [7.131, 2.637, 8.001], [1.788, 3.089, 7.523], [7.129, 4.411, 15.499], [5.706, 2.26, 7.234], [6.842, 6.506, 6.101], [6.797, 5.552, 17.856], [4.409, 0.316, 9.446], [9.76, 1.92, 11.149], [1.232, 3.438, 15.682], [1.45, 2.298, 14.558], [3.499, 5.569, 11.991], [10.142, 5.883, 9.861], [4.782, 8.294, 10.037], [2.568, 9.387, 10.86], [1.919, 1.824, 13.03], [6.127, 3.733, 14.428], [1.808, 2.898, 5.885], [3.081, 8.616, 6.745], [2.566, 0.421, 13.394], [1.964, 9.011, 23.751], [10.449, 8.122, 18.43], [5.464, 9.009, 23.747], [7.269, 0.262, 18.171], [0.352, 6.52, 19.585], [8.975, 0.164, 20.067], [3.715, 2.612, 23.313], [1.892, 9.57, 16.314], [5.37, 4.12, 17.234], [8.91, 6.467, 15.999], [2.546, 4.306, 16.147], [3.717, 4.081, 21.922], [7.216, 4.08, 21.931], [7.423, 1.689, 19.582], [1.973, 6.568, 23.695], [1.906, 0.089, 20.038], [0.214, 4.084, 21.934], [7.214, 2.607, 23.317], [2.046, 5.287, 20.102], [5.297, 7.928, 19.669], [8.964, 6.567, 23.702], [3.681, 6.691, 19.605], [0.173, 1.448, 19.599], [9.209, 5.758, 12.36], [6.694, 2.865, 18.144], [9.15, 2.703, 19.335], [1.968, 3.76, 23.743], [7.218, 1.355, 21.731], [5.644, 9.492, 18.469], [3.722, 6.609, 21.736], [0.206, 1.358, 21.736], [5.418, 5.4, 20.166], [5.467, 5.198, 22.219], [0.212, 9.33, 21.937], [7.217, 6.608, 21.74], [2.209, 6.867, 14.628], [3.713, 9.329, 21.93], [8.962, 3.759, 23.751], [2.151, 3.99, 18.353], [3.571, 1.336, 19.6], [3.716, 7.86, 23.323], [1.83, 9.231, 18.292], [0.214, 7.863, 23.33], [8.964, 5.2, 22.226], [3.765, 5.271, 18.115], [5.465, 1.316, 23.683], [7.214, 7.86, 23.327], [3.713, 1.354, 21.731], [1.997, 7.823, 19.869], [7.216, 9.327, 21.932], [5.466, 6.565, 23.696], [8.983, 9.48, 18.104], [0.213, 2.612, 23.321], [3.722, 10.31, 18.264], [5.465, 10.443, 22.214], [0.216, 6.61, 21.745], [8.962, 9.011, 23.755], [1.963, 10.447, 22.22], [5.462, 3.757, 23.743], [7.021, 6.503, 19.59], [5.135, 2.986, 15.513], [1.847, 2.588, 19.761], [3.965, 2.766, 18.266], [1.962, 1.32, 23.687], [8.962, 10.447, 22.22], [3.121, 6.301, 16.218], [1.967, 5.2, 22.221], [4.955, 5.854, 15.894], [8.96, 1.316, 23.694], [5.587, 9.312, 16.516], [5.495, 0.54, 20.018], [3.212, 7.7, 17.694], [0.172, 0.083, 15.224], [6.902, 7.182, 15.933], [2.508, 8.664, 12.981], [5.074, 7.454, 13.126], [0.613, 5.322, 18.017], [0.925, 2.754, 17.158], [0.193, 0.18, 18.033], [6.116, 8.956, 12.671], [8.983, 4.138, 16.99], [0.554, 1.675, 12.124], [10.315, 6.574, 14.217], [8.934, 5.799, 19.993], [7.451, 8.162, 18.448], [7.031, 0.932, 15.797], [8.935, 1.883, 15.979], [3.73, 9.872, 16.306], [8.709, 9.503, 16.193]]}, "structure_after_r2SCAN": {"cell_angstrom": [10.5, 10.5, 29.0], "elements": "O Si O Si O O Si Si O Si O Si O O O O Si O O O O Si Si O O O Si O O O O O Si O O O O Si O O O O Si O O Si Si Si O O O Si O O Si O O O O O O Si Si O O O O O Si Si Si Si O O O O O Hf O Hf O Hf O O O O Hf O O O Hf O O O Hf Hf O O O O O Hf O O O Hf O O O O O Hf Hf Hf Hf Hf Hf O O Hf O O O O Hf Hf O Hf O O Hf O Hf O O O O Hf Hf Hf O O O O O La La La O O O O Li La O La O O La O Li O", "tags": "110001111000001110101000011001101010100010010100000011001001111111111100121211121111221212211211111221221222122112122122212212122222111122121211111111111111111111", "positions_angstrom": [[6.82, 10.346, 13.514], [6.903, 1.17, 12.603], [5.775, 4.204, 5.506], [0.482, 7.724, 6.15], [7.397, 4.171, 7.516], [2.766, 3.809, 9.978], [5.8, 0.912, 9.941], [9.939, 4.993, 11.192], [5.395, 4.694, 13.21], [7.151, 4.893, 6.069], [1.87, 5.605, 8.385], [2.647, 4.184, 8.395], [4.549, 8.046, 6.407], [10.038, 4.964, 7.381], [6.567, 2.306, 9.499], [5.746, 6.038, 10.988], [5.851, 7.123, 9.819], [0.224, 9.252, 5.605], [7.373, 7.76, 9.816], [6.677, 8.81, 7.52], [5.672, 1.081, 11.546], [1.114, 0.074, 6.058], [10.056, 5.0, 5.75], [2.691, 8.866, 8.31], [0.391, 0.531, 7.426], [0.969, 4.832, 11.77], [2.473, 4.31, 11.506], [0.072, 7.45, 7.725], [1.223, 1.496, 5.276], [9.453, 3.487, 10.803], [0.011, 8.9, 13.614], [8.544, 4.627, 5.245], [3.554, 9.388, 9.632], [0.797, 4.043, 5.269], [2.725, 3.02, 12.476], [3.434, 2.932, 5.561], [6.921, 10.278, 9.724], [5.918, 7.465, 7.038], [4.088, 4.281, 7.66], [10.306, 6.548, 5.267], [-0.366, 4.354, 15.083], [8.363, 1.619, 7.611], [0.286, 5.98, 8.406], [8.371, 1.366, 11.959], [2.669, 10.062, 6.111], [4.893, 5.992, 12.385], [9.507, 0.617, 8.233], [7.537, 9.067, 8.866], [5.611, 6.534, 8.331], [2.092, 7.518, 6.098], [8.942, 9.605, 8.338], [4.738, 3.371, 6.463], [6.584, 2.423, 13.605], [9.835, 1.137, 9.739], [7.131, 2.637, 8.001], [1.788, 3.089, 7.523], [6.667, 4.339, 15.497], [5.706, 2.26, 7.234], [6.842, 6.506, 6.101], [6.297, 5.509, 17.762], [4.386, 0.322, 9.368], [9.659, 1.918, 11.133], [0.807, 3.42, 15.588], [1.136, 2.262, 14.516], [3.366, 5.604, 11.93], [10.104, 5.883, 9.839], [4.773, 8.325, 10.044], [2.552, 9.422, 10.847], [1.779, 1.824, 13.046], [5.785, 3.64, 14.344], [1.808, 2.898, 5.885], [3.081, 8.616, 6.745], [2.443, 0.434, 13.432], [1.46, 8.978, 23.652], [9.949, 8.073, 18.345], [4.96, 8.976, 23.648], [6.776, 0.197, 18.074], [-0.143, 6.474, 19.479], [8.478, 0.115, 19.972], [3.211, 2.579, 23.214], [1.395, 9.503, 16.235], [4.914, 4.062, 17.11], [8.445, 6.426, 15.875], [2.105, 4.294, 16.064], [3.213, 4.048, 21.823], [6.713, 4.047, 21.832], [6.932, 1.63, 19.474], [1.469, 6.535, 23.597], [1.408, 0.04, 19.949], [-0.29, 4.051, 21.836], [6.71, 2.574, 23.219], [1.557, 5.232, 20.007], [4.805, 7.881, 19.575], [8.46, 6.534, 23.604], [3.2, 6.643, 19.505], [-0.318, 1.392, 19.498], [9.063, 5.746, 12.266], [6.209, 2.793, 18.032], [8.66, 2.636, 19.221], [1.464, 3.727, 23.644], [6.715, 1.322, 21.633], [5.142, 9.434, 18.355], [3.219, 6.576, 21.638], [-0.297, 1.325, 21.638], [4.923, 5.355, 20.078], [4.963, 5.166, 22.12], [-0.292, 9.297, 21.838], [6.714, 6.575, 21.642], [1.82, 6.87, 14.526], [3.209, 9.296, 21.832], [8.459, 3.726, 23.652], [1.69, 3.955, 18.267], [3.079, 1.291, 19.493], [3.212, 7.828, 23.225], [1.337, 9.182, 18.202], [-0.29, 7.83, 23.232], [8.461, 5.166, 22.128], [3.31, 5.228, 18.022], [4.962, 1.282, 23.584], [6.711, 7.827, 23.228], [3.21, 1.322, 21.632], [1.501, 7.771, 19.775], [6.713, 9.294, 21.834], [4.962, 6.532, 23.598], [8.49, 9.424, 17.993], [-0.291, 2.578, 23.222], [3.222, 10.283, 18.16], [4.962, 10.41, 22.115], [-0.287, 6.577, 21.646], [8.459, 8.978, 23.656], [1.459, 10.414, 22.121], [4.958, 3.724, 23.645], [6.528, 6.454, 19.474], [4.713, 2.907, 15.358], [1.353, 2.534, 19.65], [3.491, 2.726, 18.178], [1.459, 1.286, 23.589], [8.459, 10.414, 22.122], [2.679, 6.275, 16.134], [1.464, 5.167, 22.122], [4.488, 5.796, 15.778], [8.457, 1.284, 23.595], [5.078, 9.278, 16.401], [5.002, 0.48, 19.921], [2.759, 7.664, 17.628], [-0.31, 0.109, 15.141], [6.428, 7.138, 15.771], [2.156, 8.714, 12.933], [5.026, 7.389, 13.177], [0.165, 5.313, 17.904], [0.46, 2.741, 17.053], [-0.298, 0.132, 17.937], [5.885, 8.975, 12.581], [8.544, 4.082, 16.893], [0.463, 1.664, 12.078], [9.931, 6.617, 14.171], [8.441, 5.753, 19.896], [6.955, 8.116, 18.343], [6.547, 0.868, 15.71], [8.472, 1.814, 15.915], [3.22, 9.912, 16.199], [8.248, 9.444, 16.085]]}, "run_times": ["melt and quench of 2 cells with the learned potential PET-MAD, 64 runs (162 atoms): 2,010 to 5,324 s each on 4 vCPUs (AMD EPYC, Intel Xeon).", "r²SCAN relaxation, 127 runs (162 atoms): 122 to 1,111 s each on 16 vCPUs (AMD EPYC, Intel Xeon).", "HSE06 single point, 4 runs (162 atoms): 418 to 564 s each on 16 vCPUs (AMD EPYC)."]}